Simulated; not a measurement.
{"material": "amorphous Y₈₁Al₁₉ oxide", "nominal_atomic_percent": {"Al": 7.6, "O": 60.0, "Y": 32.4}, "how_its_cells_were_made": "The learned potential PET-MAD-S 1.6 cooled 6 melts of about 100 atoms (starting temperature 3700 to 4200 K) at 81 to 260 K/ps, with its pressure corrected to DFT's, to 45% of their starting temperature, and then to 300 K in a few ps. VASP, in r²SCAN+rVV10 without spin, then relaxed each glass's atoms and volume at 0 K. Springs kept the hot anions from pairing. So fast a quench leaves more disorder than a real glass has, and the composition may really crystallise or unmix.", "cells": 6, "density": {"method": "The volume that VASP's r²SCAN+rVV10 gave after the learned potential's quench.", "known_error": "It was 4% from the measured density (root mean square) in 45 oxide glasses and dense films.", "g_per_cm3": 4.83}, "thermal_conductivity": {"method": "Calculated by the harmonic theory of Allen and Feldman, in r²SCAN+rVV10 without spin, by our plane-wave PAW DFT code. That relaxed each cell's atoms again at its volume, to 0.003 eV/Å, and found its force constants by perturbation theory, at 500 eV and Γ. They were interpolated to 4×4×4 wavevectors, with the long-ranged forces of the Born charges. A mode's diffusivity sums its couplings to the others by the heat flux, and we gave that sum's delta function a Gaussian's standard deviation of 1 to 1.1 meV, which is four spacings of the lower half of the modes. The modes have Bose–Einstein statistics, and the structure is frozen at every temperature. Anharmonicity, the long free paths of sound waves, any electrons' heat and a film's interfaces are left out.", "known_error": "It usually reads low, and it failed its check on films. For about 55 bulk oxide glasses at room temperature, it gave a median 0.8 of the measured value, and 0.65 to 1.1 for eight in ten. About a quarter of those were measured as diffusivities, which we multiplied by our own heat capacities. For 19 oxide and nitride films the median was 0.8 too, but that range was 0.5 to 1.6, and it predicted the changes between one laboratory's films no better than assuming none. In–Zn and In–Ga–Zn oxides read 0.45 to 0.75, and no oxide of Hf or Zr could be checked. Other temperatures are nearly unchecked, and the cold values can be much lower still, as Si₃N₄'s was at 100 K.", "numerical_tests": "In tests on three to fourteen oxide cells each, other k-points, a higher cutoff or HSE06 moved the value at 300 K by under 2%. Twice the atoms moved Al₂O₃'s by 2%, and SiO₂'s by −1 ± 8%. VASP's force constants, with our own sum, agreed within 3% in two cells.", "cautions": ["Some of these results are doubtful; see the notes after them."], "at_300_k_w_per_m_k": 0.904, "its_standard_error_over_the_cells": 0.003, "by_cell_at_300_k_w_per_m_k": {"1": 0.89, "2": 0.908, "3": 0.907, "4": 0.907, "5": 0.902, "6": 0.907}, "thermal_diffusivity_at_300_k_mm2_per_s": 0.389, "by_temperature_w_per_m_k": {"100 K": 0.478, "150 K": 0.655, "200 K": 0.773, "250 K": 0.851, "300 K": 0.904, "400 K": 0.966, "500 K": 1.0, "600 K": 1.02}, "notes_on_the_results": {"cautions": ["In cell 4, the Bragg reflections are near or over our limit for a glass, so there may be some crystalline order."]}}, "minimum_thermal_conductivity": {"method": "Cahill and Pohl's formula, for comparison, with the speeds of sound from Voigt's averages of VASP's r²SCAN+rVV10 elastic constants. For those a learned potential proposed how the ions follow a strain.", "known_error": "For about 75 oxides and nitrides, the value at 300 K was a median 1.0 times the measured one, and 0.7 to 1.6 for eight in ten. Such cells' Young's moduli average about a fifth under the measured ones, so the speeds are probably a tenth low.", "longitudinal_and_transverse_speeds_km_per_s": [5.87, 3.02], "at_300_k_w_per_m_k": 1.0, "at_high_temperature_w_per_m_k": 1.1}, "thermodynamics": {"method": "Our harmonic sums over the same r²SCAN+rVV10 modes of our DFT code, at constant volume.", "known_error": "They weren't checked against measurements. They leave out anharmonicity, expansion, the glass transition and the configurational entropy.", "heat_capacity_j_per_g_k": {"100 K": 0.197, "150 K": 0.304, "200 K": 0.383, "250 K": 0.44, "300 K": 0.48, "400 K": 0.53, "500 K": 0.558, "600 K": 0.574}, "vibrational_entropy_at_300_k_j_per_k_and_mole_of_atoms": 20.2, "zero_point_energy_mev_per_atom": 64.5}, "vibrations": {"method": "Our sums over the same harmonic r²SCAN+rVV10 modes and Allen–Feldman diffusivities of our DFT code, with the cells pooled. A participation ratio is 1 where all atoms share a mode's energy equally.", "known_error": "They weren't checked against measurements. In four cells of various glasses, VASP's wavenumbers agreed within about 5 cm⁻¹ (root mean square). So small a cell describes the lowest band poorly, and overstates a localised mode's participation ratio.", "columns": ["per cent of the modes", "their mean diffusivity in mm²/s", "per cent of the conductivity at 300 K", "their mean participation ratio at Γ", "per cent of the infrared intensity at Γ, by the Born charges of every cell"], "by_wavenumber_per_cm": {"0 to 50": [1.2, 1.151, 4.6, 0.16, 0.1], "50 to 100": [6.1, 0.658, 13.2, 0.27, 1.3], "100 to 150": [10.1, 0.545, 17.6, 0.3, 2.3], "150 to 200": [10.0, 0.493, 15.3, 0.36, 4.5], "200 to 250": [9.4, 0.399, 11.2, 0.41, 7.5], "250 to 300": [9.3, 0.306, 8.2, 0.43, 13.7], "300 to 350": [9.1, 0.277, 6.8, 0.4, 18.2], "350 to 400": [8.9, 0.292, 6.6, 0.36, 13.6], "400 to 450": [8.2, 0.28, 5.5, 0.34, 10.7], "450 to 500": [6.4, 0.271, 3.8, 0.33, 6.5], "500 to 550": [4.7, 0.293, 2.8, 0.32, 3.8], "550 to 600": [4.8, 0.263, 2.3, 0.28, 3.2], "600 to 650": [3.0, 0.19, 1.0, 0.17, 2.4], "650 to 700": [2.7, 0.142, 0.6, 0.11, 3.2], "700 to 750": [2.0, 0.123, 0.3, 0.1, 2.6], "750 to 800": [2.1, 0.1, 0.2, 0.08, 3.0], "800 to 850": [1.2, 0.104, 0.1, 0.06, 2.1], "850 to 900": [0.6, 0.073, 0.0, 0.04, 1.2], "900 to 950": [0.1, 0.036, 0.0, 0.02, 0.3]}}, "dielectric_response": {"method": "Perturbation theory in r²SCAN+rVV10 by our DFT code, on a shifted 2×2×2 mesh, with the ions' part from the harmonic modes at Γ. One soft mode can dominate that part in a cell, so these are medians over every cell.", "known_error": "These weren't themselves checked against measurements. In 356 oxide cells both constants were a median 2% above those of a method in VASP, whose static constant erred by about 25% against measured oxides. That one was 1.6 to 1.8 times too high for five of nine films with much La or Zr, and only 0.4 to 0.6 of the four highest measured constants, those of Nb₂O₅, SrTa₂O₆, LaLuO₃ and a bismuth borate.", "electronic_dielectric_constant": 3.73, "static_dielectric_constant": 16.9, "mean_born_charges_e": {"Al": 2.66, "O": -2.32, "Y": 3.67}}, "notes_on_the_results": {"remarks": ["1 of the 6 melts showed Bragg peaks at first, and ended amorphous only when cooled again, faster."]}, "run_times": ["r²SCAN+rVV10 relaxation, perturbation theory with a field and Allen–Feldman sums in our DFT code, 6 runs (100 atoms): 490 to 698 s each on 16 vCPUs (AMD EPYC)."]}